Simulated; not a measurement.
{"film": "amorphous InGaZnO₄ of low density (5.53 g/cm³)", "defect": "one added H", "method": "Plane-wave PAW DFT in VASP 6.6.1, with the potentials In_d, Ga_d_GW, Zn, O and H, at 450 eV, in a periodic amorphous cell of about 72 metal atoms, made self-consistent at the one k-point (¼, ¼, ¼). Each run begins with a rough one in PBEsol, which in a charged cell gives a BRMIX warning, as it starts from neutral atoms. Every run is a single point at a structure that r²SCAN relaxed in our DFT code, in a cell that a learned potential had quenched. A defect's structure is a minimum from a search about one site. It needn't be the lowest there, nor its charge the stable one. The cell has one defect for about 100 O, and a uniform background cancels any charge. Its O are matched to the perfect film's by the least movement, which also names any vacant site, and a distance from the defect is from the nearest of that site and its H. r²SCAN and LAK are meta-GGAs, and HSE06 is a screened hybrid. A quadrupole coupling, as NMR sees it, is C_Q = eQV_zz/h, where V_zz is the largest principal value in size of the electric field gradient at the nucleus, with the atoms at rest and no spin. η is that tensor's asymmetry, from 0 to 1, and near 1 the sign of C_Q means little. Q is 2.85783 for ²H, −25.58 for ¹⁷O, 772 for ¹¹⁵In, 107 for ⁷¹Ga and 122 for ⁶⁷Zn, in mb (Pyykkö, Mol. Phys. 116, 1328, 2018), the last good to 8%. The cores are frozen, so their polarisation is left out. The atoms described are any H, any hydroxyl's O, the nearest metal to any H on metal and, where electrons are trapped, the nearby metal or pair of metals whose spheres gain most s electrons in r²SCAN. Beside an H, those must also match the metals that hold the electrons in our DFT code. If that leaves no O or no metal, the most changed one is added, which is that within 4 Å whose 1s level the defect moves most, up or down. In, Ga and Zn count as bonded to O within 2.65, 2.35 and 2.5 Å, and to H within 2.45, 2.2 and 2.25, and H to O within 1.3.", "film's_making": "The film is modelled by 8 cubic, periodic and stoichiometric cells of 168 atoms, with no surface and no hydrogen of their own. A learned potential cooled each from a melt, at 10 K/ps from 1,900 to 700 K, in a swollen box that it then released, which left it less dense, with wider voids. r²SCAN relaxed the cells to zero pressure, though a cube keeps a shear stress of about 1 GPa, and aged them: it put a vacancy (neutral, and +2) or a proton at each O, or a hydride beside each metal atom, relaxed, undid that and relaxed again, and kept any form that was over 0.04 eV lower with no O–O or metal–metal bond. A wider search can still find lower ones. A sputtered or ALD film isn't made so, and its structure may differ.", "known_errors": "Against PySCF's r²SCAN with all electrons in 11 small molecules, the gradients at In, Ga and Zn were on average 10 to 12% too small with the usual potentials, and 2 to 4% with semicore ones, which free the next s and p shells. With either they were about 4% too small at O, and 3% too large at H. In four cells of amorphous InGaZnO₄, semicore potentials raised In's by 10%, Ga's by 9% and Zn's by 4%. No value here is corrected for that. In five defects' cells with the usual potentials, a cutoff of 600 eV or four k-points moved an element's in r²SCAN by under 1% on average. No larger cell was tried, and no second code has repeated a film.", "lab_check": "Against seven measured couplings of Zn, Ga and O in crystalline oxides and hydroxides, r²SCAN's median miss was 20%, which misses our bar of 15%, LAK's 20% and HSE06's 18%. r²SCAN's were 20 to 26% too small at three Ga, 43% at the one Zn, and up to 17% too large at three O. With semicore potentials, which we tried afterwards, its median miss was 18%. We found none at In or H, or in a film.", "series": "Quadrupole couplings: added H atoms in amorphous InGaZnO₄ of low density (5.53 g/cm³)", "cell": {"name": "cell 6, site 156", "atoms_with_no_defect": "In24 Ga24 Zn24 O96", "side_Å": 13.27, "film's_density_g/cm³": 5.53}, "charge": "−1", "hydrogen_is": "a hydroxyl", "atoms_within_4_Å_of_the_defect_or_described_below,_by_their_numbers_in_this_cell,_xyz_in_Å": "H 168: 0.00 0.00 0.00; O 73: 0.82 0.47 -0.29; O 133: -1.20 -0.98 0.92; Zn 61: 2.11 -0.42 0.89; In 23: 0.58 2.47 0.43; O 156: -1.08 1.97 1.68; O 94: 0.94 -0.84 2.59; Zn 67: 0.15 -2.41 1.61; In 3: -0.37 -1.37 -2.55; Ga 47: -2.71 -1.11 -0.08; O 82: 1.63 -2.48 0.30; O 95: -1.35 0.48 -2.62; In 22: -1.27 0.07 2.74; O 135: -2.06 -2.20 -1.45; Ga 28: 1.78 -2.46 -1.56; O 137: 2.50 1.27 2.17; O 85: -0.33 3.36 -1.24; Zn 53: 2.84 1.59 -1.92; O 113: 2.59 2.74 -0.36; O 163: -3.76 0.25 -0.77; In 10: -0.45 2.35 -3.05", "about_this_form": ["Its H is bonded as at charge +1, and metals nearby trap the two further electrons. Except in Ga-rich films with no In, such forms nearly always lie over their site's form at +1 in HSE06, even with the Fermi level at the conduction edge."], "nuclei": [{"nucleus": "²H of atom 168", "is": "a hydroxyl's H", "neighbours_(and_how_many_O_each_metal_has)": "nearest O at 0.987 and 1.80 Å; its O has Zn at 1.96 Å (5 O), In at 2.14 Å (5 O)", "C_Q_MHz": {"r²SCAN": 0.229, "LAK": 0.227, "HSE06": 0.23}, "η": {"r²SCAN": 0.04, "LAK": 0.03, "HSE06": 0.04}}, {"nucleus": "¹⁷O of atom 73", "is": "a hydroxyl's O", "neighbours_(and_how_many_O_each_metal_has)": "Zn at 1.96 Å (5 O), In at 2.14 Å (5 O); H at 0.987 Å", "from_the_defect_Å": 0.99, "in_the_perfect_film": "Ga at 1.90 Å (4 O), Zn at 1.94 Å (4 O), Zn at 2.16 Å (5 O), In at 2.24 Å (5 O)", "moved_from_there_Å": 1.35, "in_the_perfect_film_in_r²SCAN": {"C_Q_MHz": 2.7, "η": 0.89}, "C_Q_MHz": {"r²SCAN": -5.15, "LAK": -5.43, "HSE06": -5.18}, "η": {"r²SCAN": 0.74, "LAK": 0.66, "HSE06": 0.76}}, {"nucleus": "¹¹⁵In of atom 3", "is": "a metal with a share of the trapped electrons", "neighbours": "O at 2.08, 2.09 and 2.18 Å; nearest metal Ga at 2.60 Å", "from_the_defect_Å": 2.91, "in_the_perfect_film": "O at 2.06, 2.09, 2.10, 2.15 and 2.24 Å; nearest metal Ga at 3.00 Å", "moved_from_there_Å": 0.17, "s_electrons_gained_in_r²SCAN": 0.17, "in_the_perfect_film_in_r²SCAN": {"C_Q_MHz": 177, "η": 0.29}, "C_Q_MHz": {"r²SCAN": -418, "LAK": -422, "HSE06": -447}, "η": {"r²SCAN": 0.35, "LAK": 0.34, "HSE06": 0.35}}, {"nucleus": "⁷¹Ga of atom 28", "is": "a metal with a share of the trapped electrons", "neighbours": "O at 1.87, 1.87 and 1.88 Å; nearest metal In at 2.60 Å", "from_the_defect_Å": 3.42, "in_the_perfect_film": "O at 1.82, 1.82, 1.89 and 1.90 Å; nearest metal Zn at 2.91 Å", "moved_from_there_Å": 0.62, "s_electrons_gained_in_r²SCAN": 0.08, "in_the_perfect_film_in_r²SCAN": {"C_Q_MHz": 21.3, "η": 0.51}, "C_Q_MHz": {"r²SCAN": -14.7, "LAK": -15.6, "HSE06": -15.5}, "η": {"r²SCAN": 0.92, "LAK": 0.83, "HSE06": 0.9}}], "other_atoms_within_4_Å": {"columns": "the atom (and its neighbours), its distance from the defect in Å, C_Q in MHz in the perfect film in r²SCAN, the same here in r²SCAN, LAK and HSE06, and η here in r²SCAN", "rows": ["O 133 (InGaZn, was InGaZn2) 1.81 -3.68 -3.91 -3.77 -4.01 0.53", "Zn 61 (5 O, was 4 O) 2.33 -21.9 -15.2 -15.4 -15.6 0.24", "In 23 (5 O, was 6 O) 2.58 214 141 141 146 0.84", "O 156 (In4, was In3Zn) 2.81 3.90 2.36 2.23 2.43 0.70", "O 94 (InGaZn2) 2.88 -3.70 4.06 3.82 4.22 0.96", "Zn 67 (5 O) 2.91 -10.5 8.5 8.6 8.4 0.54", "Ga 47 (4 O) 2.93 -13.5 -14.0 -14.2 -14.5 0.48", "O 82 (GaZn3, was GaZn2) 2.98 4.11 2.73 2.50 2.85 0.45", "O 95 (In2Ga) 2.99 4.91 5.06 4.59 5.35 0.24", "In 22 (6 O) 3.02 206 -252 -250 -266 0.49", "O 135 (In2Ga) 3.34 5.11 4.94 4.58 5.21 0.58", "O 137 (GaZn2, was Ga2Zn) 3.55 4.76 -4.47 -4.21 -4.64 0.72", "O 85 (In2Zn, was In3Zn) 3.60 2.01 4.24 3.90 4.46 0.34", "Zn 53 (4 O, was 5 O) 3.78 -17.7 27.8 28.4 28.3 0.53", "O 113 (In2Zn2) 3.79 1.47 1.89 1.69 2.01 0.25", "O 163 (InGa2) 3.84 5.63 6.03 5.56 6.32 0.10", "In 10 (5 O, was 4 O) 3.88 -187 -138 -136 -147 0.45"]}, "run_times": ["r²SCAN ground state, with core levels and field gradients, in VASP, 2 runs (168 to 169 atoms): 591 to 847 s each on 16 vCPUs (Intel Xeon).", "LAK ground state, with core levels and field gradients, in VASP (169 atoms): 924 s on 16 vCPUs (AMD EPYC).", "HSE06 ground state, with core levels and field gradients, in VASP (169 atoms): 2,969 s on 16 vCPUs (Intel Xeon)."]}